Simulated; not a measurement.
{"series": "Guests put into the same voids of amorphous ZrB₂, in which only the guest changes", "guest": "Ru", "host": "amorphous ZrB₂", "what": "One extra Ru atom, put in turn into each cell's roomiest void and the roomiest that lies 4.5 Å or more from that, and the lowest way that was found out of the place in which it comes to rest. That can be the site of a host atom, which it has pushed away. These are single hops, often uphill or with neighbours moving too, and not a path across the film.", "method": "Plane-wave PAW DFT in our DFT code, in neutral cells at the host's own lattice, with a Gaussian smearing of 0.1 eV and no vibrational terms. r²SCAN relaxed the atoms to about 0.025 eV/Å, and ran climbing-image elastic bands to 0.06, at the one k-point (¼, ¼, ¼) and without the program's default test that a top has only one unstable direction. Its energies are single points with a search for lower electronic states, on a shifted 2×2×2 mesh, with a smooth cutoff centred on 510 eV, and are extrapolated to no smearing. PBEsol and RPBE have the same structures, scaled to the host's volume in that functional, with no relaxation or search of their own, so a very low barrier can come out negative. They start from r²SCAN's state, or for a foreign guest from V to Ni afresh, with a moment on it.", "search": "The learned potential PET-MAD-S 1.6 let the guest fall, up to six times, to any lower state that it found within 2 Å or behind a barrier under 0.3 eV. It then pulled it in up to 16 directions until it rested in a well 2 Å or more away, and relaxed up to six of those paths. r²SCAN ran up to four of the lowest. From r²SCAN's start, another learned potential then made bands to up to 32 points around the guest, and r²SCAN ran up to three of the lowest. Where r²SCAN met a lower start, both searches proposed again from there, for up to six rounds in all. r²SCAN's lowest band from the last start that moves the guest 1.8 Å or more is given, with any that ends in a well preferred. In 2 of the voids a like guest's result pointed to a much lower path or site, so its path, or its whole structure with this guest in its place, was tried too, with more rounds from any lower start. ", "definitions": "The solution energy is the cell's with the guest, less the host's and that of an atom of the guest's element. Where the host relaxed to a lower state once the guest was taken out, that state is the reference (host_settled_by_eV). The barrier is the path's top over its start, and the top over the element is the sum of those two. Any settling of the glass along the path counts in its top and end. An element's reference is its crystal, relaxed in each functional: hexagonal close-packed Ru. A rate is (kT/h) exp(−barrier/kT), with that prefactor assumed, for a guest that is already at the start. It ignores the hop back, and so is no rate of diffusion. Neighbours lie within 0.45 Å of the sum of the two covalent radii. Charges and volumes are Bader's, and are null where the program warned of unstable basins at or beside the guest, and for Be, whose charges proved erratic. Moments are Hirshfeld's, and in a host that is otherwise no magnet a small one on the cell alone may be an artefact. atoms_near lists those within 3.6 Å of the guest, by their x, y and z from it in Å. band is at the one k-point, and gives each image's distance of the guest from its start in Å, and its energy in eV. Of the other bands, an unfinished one was usually stopped as too high, so its top is no saddle, and one to no well ends under 0.05 eV below its top. band's_warnings are the program's own codes. estimated_change_at_a_relaxed_volume_eV comes from the pressures and the bulk modulus, and isn't included in any value.", "lab_check": "This missed its check. It rests on three loose measurements of Cu's activation energy, with a mark of 25% on average. The last probably includes the energy of solution, and our mean top over the element is 58% under it. We found no value that we could use for amorphous Ta–N, Ta–Si–N, Ti–Si–N, W–N or a carbide. In 32 scored cases in metallic glasses the same barrier was on average 53% off, and too low in all. So these single hops' barriers and rates shouldn't be taken for those of long-range diffusion. No solution energy was checked.", "known_errors": "Sites differ, so in nitrides and carbides a case's mean solution energy has a standard error of about 0.24 eV (34% of its typical size), and its mean barrier one of 0.23 eV (18%). In other hosts those are 0.16 eV (26%) and 0.18 eV (16%). A missed path leaves a barrier too high, and a missed site leaves a solution energy too high and usually its barrier too low. A settling of the glass that no run exposed counts as binding, and leaves a solution energy too low. The later rounds of the search lowered the first round's top by over 0.1 eV in 161 of 791 voids. In 5% of hops the motion across the top is chiefly the host's, so the barrier of the guest's own step may differ. In 15 cases, a search twice as hard from another seed moved 90 solution energies by a mean of 0.24 eV (31% of their mean size): 22 down and 14 up by over 0.1 eV, and at worst by 2.0. It moved 88 barriers by a mean of 0.29 eV (22% of their mean size): 22 down and 24 up by over 0.1 eV, and at worst by 2.5. It moved those 15 cases' mean barriers by a mean of 0.16 eV (12% of their mean size). Going from the one k-point to the mesh moved 1309 barriers of voids and vacancies by a mean of 0.05 eV (5% of their mean size), and a 3×3×3 mesh then moved 16 voids' barriers by a mean of 0.02 eV (1% of their mean size). VASP's r²SCAN, on the same structures, differed from 23 barriers by a mean of 0.005 eV (0.5% of their mean size). The test of a top's order left 13 voids' barriers unchanged, 12 of them in metallic glasses. Three more, in trial cells of nitrides, gave no comparison, as the repeat found a lower start. No larger cell was tried.", "the_host": {"cells": "3 periodic cells with no surface, chosen from four or five for a low energy and no strong Bragg peak, though so small a cell can be partly ordered or demixed. Learned potentials quenched them from the melt (NEP89, under 1 GPa, at about 9 and 40 K/ps). The learned PET-MAD-S 1.6 annealed each briefly and kept whichever of 600 or more local disturbances, swaps of unlike atoms among them, lowered it, and r²SCAN relaxed it to about zero stress. Such a glass can still settle further, and a deposited film can be more porous, less pure or crystalline.", "atoms_in_a_cell": {"B": 80, "Zr": 40}, "in_r²SCAN_without_spin": {"density_g_cm3": 5.58, "one_cell's_rough_bulk_modulus_GPa": 190, "states_at_the_Fermi_level_per_eV_and_atom": 0.25, "mean_Bader_charges_e": {"B": -0.79, "Zr": 1.57}}}, "over_the_voids": {"solution_energy_eV": {"count": 6, "mean": {"r²SCAN": -0.34, "PBEsol": -0.43, "RPBE": -0.32}, "r²SCAN's_range": [-1.25], "r²SCAN's_standard_error": 0.24, "methods'_agreement_beyond_0.05_eV": {"on_each_member's_sign": {"agree": 6, "disagree": 0}, "on_each_pair's_order": {"agree": 15, "disagree": 0}}}, "barrier_eV": {"count": 6, "mean": {"r²SCAN": 1.87, "PBEsol": 2.0, "RPBE": 1.81}, "r²SCAN's_range": [2.67], "r²SCAN's_standard_error": 0.2, "methods'_agreement_beyond_0.05_eV": {"on_each_member's_sign": {"agree": 6, "disagree": 0}, "on_each_pair's_order": {"agree": 13, "disagree": 0, "too_close_to_tell": 2}}}, "top_over_the_element_eV": {"count": 6, "mean": {"r²SCAN": 1.54, "PBEsol": 1.57, "RPBE": 1.49}, "r²SCAN's_range": [1.0, 2.51], "r²SCAN's_standard_error": 0.24, "methods'_agreement_beyond_0.05_eV": {"on_each_member's_sign": {"agree": 6, "disagree": 0}, "on_each_pair's_order": {"agree": 12, "disagree": 0, "too_close_to_tell": 3}}}}, "voids": [{"cell": 1, "solution_energy_eV": {"r²SCAN": 0.15, "PBEsol": 0.23, "RPBE": 0.21}, "barrier_eV": {"r²SCAN": 1.63, "PBEsol": 1.54}, "top_over_the_element_eV": {"r²SCAN": 1.78, "PBEsol": 1.76, "RPBE": 1.63}, "end_over_start_eV": {"r²SCAN": 1.09, "PBEsol": 1.13, "RPBE": 1.0}, "log10_of_the_hop's_rate_per_s": {"100 °C": {"r²SCAN": -9.1, "PBEsol": -7.9, "RPBE": -6.4, "spread": 2.7}, "400 °C": {"r²SCAN": 1.0, "PBEsol": 1.6, "RPBE": 2.5, "spread": 1.5}}, "in_r²SCAN": {"start's_distance_from_the_void_Å": 1.0, "at_the_start": {"neighbours": {"B": {"count": 5, "shortest_Å": 2.0, "mean_Å": 2.24}, "Zr": {"count": 8, "shortest_Å": 2.64, "mean_Å": 3.04}}, "charge_e": -0.79, "volume_Å³": 17.6, "moment_μB": 0.0}, "host_atoms_displaced_over_1_Å_at_the_start": {"B": 2}, "rise_in_the_cell's_pressure_on_insertion_GPa": 2.04, "estimated_change_at_a_relaxed_volume_eV": {"solution_energy": -0.1, "barrier": -0.04}, "at_the_top": {"neighbours": {"B": {"count": 8, "shortest_Å": 2.18, "mean_Å": 2.35}, "Zr": {"count": 5, "shortest_Å": 2.68, "mean_Å": 2.98}}, "charge_e": -0.15, "volume_Å³": 15.9, "moment_μB": 0.0, "atoms_near": "B -1.45 -1.60 0.33; B -0.37 1.57 -1.49; B -0.48 0.60 2.06; B -0.02 0.10 -2.23; B 1.27 0.37 1.94; B 2.20 0.87 0.61; B -1.82 -0.49 1.64; B 1.46 -0.76 -2.10; Zr 0.40 2.56 0.68; Zr 0.37 -2.59 -0.95; Zr 0.21 -1.92 2.19; Zr 2.04 1.50 -1.90; Zr -3.36 0.05 -0.09; B -1.06 -3.27 0.72; B -1.36 -0.30 3.31"}, "moving_most_across_the_top": "the guest", "at_the_end": {"neighbours": {"B": {"count": 7, "shortest_Å": 2.1, "mean_Å": 2.31}, "Zr": {"count": 7, "shortest_Å": 2.62, "mean_Å": 3.0}}, "charge_e": -0.36, "volume_Å³": 15.2, "moment_μB": 0.0}, "jump_Å": 2.31, "neighbours_left_behind": 6, "other_atoms_that_moved_over_1_Å": ["Zr 1.7", "Zr 1.6", "B 1.6", "B 1.4", "B 1.1", "B 1.0"], "band": [[0.0, 0.0], [0.1, 0.22], [0.1, 0.86], [0.2, 0.65], [0.6, 0.86], [0.9, 0.91], [1.0, 0.89], [1.7, 1.5], [2.0, 1.29], [2.2, 0.88], [2.3, 0.88]], "band's_warnings": ["neb_end_point"], "other_bands'_tops_eV": ["2.86", "2.33 (unfinished)", "3.57 (unfinished)", "4.04 (unfinished)"], "moved_with_spin": false, "rise_in_the_cell's_pressure_from_start_to_top_GPa": 0.43}}, {"cell": 1, "took_the_site_of_a_host_atom": "B", "solution_energy_eV": {"r²SCAN": -0.16, "PBEsol": -0.39, "RPBE": -0.27}, "barrier_eV": {"r²SCAN": 2.67, "PBEsol": 2.98, "RPBE": 2.68}, "top_over_the_element_eV": {"r²SCAN": 2.51, "PBEsol": 2.6, "RPBE": 2.41}, "end_over_start_eV": {"r²SCAN": 0.43, "PBEsol": 0.67, "RPBE": 0.55}, "log10_of_the_hop's_rate_per_s": {"100 °C": {"r²SCAN": -23.2, "PBEsol": -27.4, "RPBE": -23.3, "spread": 4.2}, "400 °C": {"r²SCAN": -6.9, "PBEsol": -9.2, "RPBE": -6.9, "spread": 2.3}}, "in_r²SCAN": {"start's_distance_from_the_void_Å": 1.4, "at_the_start": {"neighbours": {"B": {"count": 5, "shortest_Å": 2.18, "mean_Å": 2.29}, "Zr": {"count": 7, "shortest_Å": 2.78, "mean_Å": 3.05}}, "charge_e": -0.47, "volume_Å³": 18.1, "moment_μB": 0.0, "atoms_near": "B 1.91 0.99 0.36; B -1.26 0.46 -1.78; B -1.32 0.73 1.75; B 2.05 -0.52 1.04; B -0.81 1.99 -1.01; Zr 0.08 -1.42 2.39; B 1.65 0.96 2.09; B -0.69 -2.74 0.30; Zr 1.34 1.53 -2.06; Zr -2.58 -1.19 0.57; Zr 0.26 2.87 0.88; Zr -1.06 -2.02 -2.19; Zr 1.84 -2.65 -0.11; Zr -3.02 1.49 -0.26; B -2.98 -0.40 -1.79"}, "host_atoms_displaced_over_1_Å_at_the_start": {"B": 2}, "rise_in_the_cell's_pressure_on_insertion_GPa": 1.57, "estimated_change_at_a_relaxed_volume_eV": {"solution_energy": -0.06, "barrier": -0.09}, "at_the_top": {"neighbours": {"B": {"count": 5, "shortest_Å": 2.11, "mean_Å": 2.32}, "Zr": {"count": 5, "shortest_Å": 2.47, "mean_Å": 2.93}}, "charge_e": -0.67, "volume_Å³": 19.2, "moment_μB": 0.0}, "moving_most_across_the_top": "B, 2.1 Å from the guest", "at_the_end": {"neighbours": {"B": {"count": 5, "shortest_Å": 2.05, "mean_Å": 2.23}, "Zr": {"count": 7, "shortest_Å": 2.68, "mean_Å": 2.9}}, "charge_e": -0.93, "volume_Å³": 18.8, "moment_μB": 0.0}, "jump_Å": 3.58, "neighbours_left_behind": 9, "other_atoms_that_moved_over_1_Å": ["B 2.2", "B 1.9"], "band": [[0.0, 0.0], [0.1, 0.28], [0.5, 0.55], [1.0, 0.39], [1.2, 0.25], [1.6, 1.25], [2.4, 2.09], [2.7, 2.63], [3.3, 1.76], [3.6, 0.8], [3.6, 0.44]], "other_bands'_tops_eV": ["3.54", "3.40 (unfinished)", "4.69 (unfinished)", "4.96 (unfinished)"], "moved_with_spin": false, "rise_in_the_cell's_pressure_from_start_to_top_GPa": 0.99}}, {"cell": 2, "solution_energy_eV": {"r²SCAN": -0.51, "PBEsol": -0.59, "RPBE": -0.48}, "barrier_eV": {"r²SCAN": 1.68, "PBEsol": 1.93, "RPBE": 1.68}, "top_over_the_element_eV": {"r²SCAN": 1.17, "PBEsol": 1.34, "RPBE": 1.2}, "end_over_start_eV": {"r²SCAN": 0.74, "PBEsol": 0.99, "RPBE": 0.84}, "log10_of_the_hop's_rate_per_s": {"100 °C": {"r²SCAN": -9.8, "PBEsol": -13.1, "RPBE": -9.8, "spread": 3.3}, "400 °C": {"r²SCAN": 0.5, "PBEsol": -1.3, "RPBE": 0.6, "spread": 1.9}}, "in_r²SCAN": {"start's_distance_from_the_void_Å": 0.4, "at_the_start": {"neighbours": {"B": {"count": 5, "shortest_Å": 2.17, "mean_Å": 2.41}, "Zr": {"count": 6, "shortest_Å": 2.54, "mean_Å": 2.8}}, "charge_e": -0.95, "volume_Å³": 18.5, "moment_μB": 0.0}, "host_atoms_displaced_over_1_Å_at_the_start": {}, "rise_in_the_cell's_pressure_on_insertion_GPa": 1.13, "estimated_change_at_a_relaxed_volume_eV": {"solution_energy": -0.03, "barrier": -0.08}, "at_the_top": {"neighbours": {"B": {"count": 5, "shortest_Å": 2.12, "mean_Å": 2.42}, "Zr": {"count": 5, "shortest_Å": 2.46, "mean_Å": 2.77}}, "charge_e": -0.69, "volume_Å³": 18.6, "moment_μB": 0.0, "atoms_near": "B 1.00 0.75 1.71; B -0.53 1.70 1.40; Zr -0.59 -2.32 0.58; B 1.56 0.16 -1.90; Zr 0.33 2.27 -1.15; B 1.46 -0.89 1.97; B -0.08 0.37 -2.61; Zr -1.96 -0.96 -1.64; Zr 2.87 0.14 0.31; B 2.31 -1.55 -1.48; Zr -0.60 -0.32 3.12; B 1.07 -2.66 -1.45; B -1.68 0.94 -2.80; B -3.27 -1.32 0.48; B 2.63 1.60 -1.85"}, "moving_most_across_the_top": "the guest", "at_the_end": {"neighbours": {"B": {"count": 6, "shortest_Å": 2.13, "mean_Å": 2.28}, "Zr": {"count": 6, "shortest_Å": 2.44, "mean_Å": 2.84}}, "charge_e": -0.59, "volume_Å³": 16.4, "moment_μB": 0.0}, "jump_Å": 2.7, "neighbours_left_behind": 7, "other_atoms_that_moved_over_1_Å": ["B 1.9", "B 1.7"], "band": [[0.0, 0.0], [0.2, 0.3], [0.1, 0.92], [0.1, 1.19], [0.1, 0.32], [0.1, -0.04], [0.6, 0.63], [1.1, 1.3], [1.8, 1.64], [2.3, 1.23], [2.7, 0.76]], "band's_warnings": ["neb_end_point"], "other_bands'_tops_eV": ["2.56", "2.81 (unfinished)", "3.14 (unfinished)", "3.14 (unfinished)"], "moved_with_spin": false, "rise_in_the_cell's_pressure_from_start_to_top_GPa": 1.1}}, {"cell": 2, "doubts": ["Some of these results are doubtful; see the notes after them."], "barrier_eV": {"PBEsol": 1.36, "RPBE": 1.34}, "end_over_start_eV": {"PBEsol": 1.87, "RPBE": 1.47}, "log10_of_the_hop's_rate_per_s": {"100 °C": {"r²SCAN": -6.0, "PBEsol": -5.4, "RPBE": -5.2, "spread": 0.8}, "400 °C": {"r²SCAN": 2.7, "PBEsol": 3.0, "RPBE": 3.1, "spread": 0.4}}, "in_r²SCAN": {"start's_distance_from_the_void_Å": 0.5, "at_the_start": {"neighbours": {"B": {"count": 5, "shortest_Å": 2.1, "mean_Å": 2.19}, "Zr": {"count": 5, "shortest_Å": 2.47, "mean_Å": 2.76}}, "charge_e": -0.78, "volume_Å³": 16.5, "moment_μB": 0.0, "atoms_near": "B 0.63 1.06 1.70; B -0.24 0.62 -2.04; B -1.16 1.32 1.29; B 1.13 -0.61 1.84; B -0.89 -1.00 -1.85; Zr -2.11 -1.19 0.48; Zr 1.50 -2.01 -0.37; Zr 0.41 2.57 -0.42; Zr -2.49 1.26 -1.00; Zr 3.09 0.78 0.28; B -0.96 -2.78 -1.38; B 0.61 -0.54 -3.26; B 2.25 -0.10 -2.51; B 1.76 2.40 1.60; B 2.71 -1.29 1.81; B -0.31 -3.51 0.04; B -1.79 2.95 0.84; B -0.90 2.33 -2.54"}, "host_atoms_displaced_over_1_Å_at_the_start": {}, "rise_in_the_cell's_pressure_on_insertion_GPa": 2.09, "estimated_change_at_a_relaxed_volume_eV": {"solution_energy": -0.1, "barrier": 0.02}, "at_the_top": {"neighbours": {"B": {"count": 6, "shortest_Å": 1.95, "mean_Å": 2.31}, "Zr": {"count": 6, "shortest_Å": 2.41, "mean_Å": 2.96}}, "charge_e": -0.82, "volume_Å³": 16.8, "moment_μB": 0.0, "atoms_near": "B -1.40 0.79 -1.10; B 1.53 -0.06 -1.46; B -1.93 -0.90 -0.66; B -0.13 -0.52 -2.17; Zr 0.69 -2.10 0.96; B 1.14 -1.66 -1.61; Zr -0.47 2.49 0.71; B -0.31 0.81 2.59; Zr 2.34 0.82 1.41; Zr 0.47 1.86 -2.41; Zr -2.40 -1.10 1.78; B 0.19 -0.79 3.08; B 2.79 1.06 -1.41; B -1.83 -2.75 -0.19; B -1.85 2.40 -1.42; B -2.03 1.28 2.40; B 2.29 2.53 -0.53; Zr -3.38 1.17 0.16"}, "moving_most_across_the_top": "the guest", "at_the_end": {"neighbours": {"B": {"count": 6, "shortest_Å": 1.98, "mean_Å": 2.14}, "Zr": {"count": 6, "shortest_Å": 2.48, "mean_Å": 3.09}}, "charge_e": -0.59, "volume_Å³": 17.0, "moment_μB": 0.0}, "jump_Å": 2.03, "neighbours_left_behind": 5, "other_atoms_that_moved_over_1_Å": ["B 1.0"], "band": [[0.0, 0.0], [0.4, 0.29], [0.8, 0.73], [1.4, 1.48], [1.8, 1.19], [1.8, 1.44], [2.0, 1.42]], "band's_warnings": ["neb_end_point"], "other_bands'_tops_eV": ["1.63", "1.86", "3.36 (unfinished)"], "moved_with_spin": false, "rise_in_the_cell's_pressure_from_start_to_top_GPa": -0.19}, "notes_on_the_results": {"doubts": ["The end lies under 0.05 eV below the top, on the band or in the single points, so the guest may fall straight back."]}}, {"cell": 3, "solution_energy_eV": {"r²SCAN": -0.6, "PBEsol": -0.67, "RPBE": -0.54}, "barrier_eV": {"r²SCAN": 1.6, "PBEsol": 1.97, "RPBE": 1.52}, "top_over_the_element_eV": {"r²SCAN": 1.0, "PBEsol": 1.3, "RPBE": 0.99}, "end_over_start_eV": {"r²SCAN": 0.99, "PBEsol": 1.1, "RPBE": 0.97}, "log10_of_the_hop's_rate_per_s": {"100 °C": {"r²SCAN": -8.7, "PBEsol": -13.7, "RPBE": -7.7, "spread": 6.0}, "400 °C": {"r²SCAN": 1.2, "PBEsol": -1.6, "RPBE": 1.8, "spread": 3.4}}, "in_r²SCAN": {"start's_distance_from_the_void_Å": 0.1, "at_the_start": {"neighbours": {"B": {"count": 6, "shortest_Å": 2.15, "mean_Å": 2.25}, "Zr": {"count": 5, "shortest_Å": 2.55, "mean_Å": 2.72}}, "charge_e": -0.69, "volume_Å³": 15.7, "moment_μB": 0.0, "atoms_near": "B -0.44 0.87 1.92; B 1.96 0.94 -0.25; B 0.87 1.75 1.01; B -1.00 -0.97 1.72; B -1.22 -0.29 -1.92; B 0.11 -2.20 1.15; Zr 1.69 -1.63 -1.00; Zr -2.57 0.46 0.04; Zr -0.27 2.16 -1.59; B -0.80 2.41 1.19; Zr -1.59 -2.29 -0.57; Zr 1.75 -0.35 2.30; B -0.50 -1.70 -2.59; B 3.34 -0.16 0.23; B -0.14 -2.15 2.85; B -2.40 0.90 -2.51"}, "host_atoms_displaced_over_1_Å_at_the_start": {}, "rise_in_the_cell's_pressure_on_insertion_GPa": 1.62, "estimated_change_at_a_relaxed_volume_eV": {"solution_energy": -0.06, "barrier": -0.18}, "at_the_top": {"neighbours": {"B": {"count": 5, "shortest_Å": 2.17, "mean_Å": 2.33}, "Zr": {"count": 6, "shortest_Å": 2.57, "mean_Å": 2.95}}, "charge_e": -0.51, "volume_Å³": 17.7, "moment_μB": 0.0, "atoms_near": "B -2.00 -0.68 -0.47; B 1.58 0.72 1.35; B 2.24 -0.05 0.04; B -0.95 -1.95 -0.93; Zr 1.19 -1.94 1.20; B 0.31 1.36 2.26; Zr -1.07 2.41 -0.61; Zr -1.18 0.06 -2.55; B 2.45 1.77 -0.01; B 0.19 -2.20 -2.10; Zr 2.03 -0.16 -2.28; B 0.62 1.95 -2.39; Zr -2.72 0.31 1.58; B 1.33 2.78 -0.94; B -3.02 0.59 -1.02; Zr -1.97 -2.49 1.13; B 3.02 -0.37 1.55; B -0.85 0.54 3.39"}, "moving_most_across_the_top": "Zr, 2.7 Å from the guest", "at_the_end": {"neighbours": {"B": {"count": 4, "shortest_Å": 2.07, "mean_Å": 2.21}, "Zr": {"count": 8, "shortest_Å": 2.56, "mean_Å": 3.04}}, "charge_e": -1.01, "volume_Å³": 19.7, "moment_μB": 0.0}, "jump_Å": 3.08, "neighbours_left_behind": 7, "other_atoms_that_moved_over_1_Å": ["B 1.8", "B 1.2"], "band": [[0.0, 0.0], [0.2, 0.74], [0.2, 0.72], [1.7, 1.57], [1.6, 1.64], [2.2, 1.08], [3.1, 1.15]], "band's_warnings": ["neb_end_point"], "other_bands'_tops_eV": ["1.71", "1.85", "2.00 (unfinished)", "2.24 (unfinished)", "2.41 (unfinished)"], "moved_with_spin": false, "rise_in_the_cell's_pressure_from_start_to_top_GPa": 1.71}}, {"cell": 3, "solution_energy_eV": {"r²SCAN": -1.25, "PBEsol": -1.52, "RPBE": -1.23}, "barrier_eV": {"r²SCAN": 2.26, "PBEsol": 2.23, "RPBE": 2.19}, "top_over_the_element_eV": {"r²SCAN": 1.02, "PBEsol": 0.71, "RPBE": 0.95}, "end_over_start_eV": {"r²SCAN": 2.15, "PBEsol": 2.24, "RPBE": 2.12}, "log10_of_the_hop's_rate_per_s": {"100 °C": {"r²SCAN": -17.7, "PBEsol": -17.2, "RPBE": -16.6, "spread": 1.1}, "400 °C": {"r²SCAN": -3.8, "PBEsol": -3.6, "RPBE": -3.2, "spread": 0.6}}, "in_r²SCAN": {"start's_distance_from_the_void_Å": 0.9, "at_the_start": {"neighbours": {"B": {"count": 7, "shortest_Å": 2.16, "mean_Å": 2.29}, "Zr": {"count": 7, "shortest_Å": 2.63, "mean_Å": 3.08}}, "charge_e": -0.46, "volume_Å³": 16.1, "moment_μB": 0.0}, "host_atoms_displaced_over_1_Å_at_the_start": {}, "rise_in_the_cell's_pressure_on_insertion_GPa": 1.02, "estimated_change_at_a_relaxed_volume_eV": {"solution_energy": -0.02, "barrier": 0.0}, "at_the_top": {"neighbours": {"B": {"count": 7, "shortest_Å": 2.08, "mean_Å": 2.5}, "Zr": {"count": 6, "shortest_Å": 2.51, "mean_Å": 2.94}}, "charge_e": -0.65, "volume_Å³": 17.7, "moment_μB": 0.0, "atoms_near": "B -2.07 -0.02 -0.23; B -1.33 1.51 -1.32; Zr 1.68 0.35 -1.83; B -0.53 0.47 -2.44; B 1.82 1.78 0.37; B 0.51 -2.36 0.88; B 0.62 2.01 1.54; Zr 1.70 -0.31 2.03; B -2.06 -1.68 -0.53; Zr -1.58 -1.16 1.88; Zr -0.13 -2.22 -2.00; Zr -2.11 2.11 1.05; B -3.09 1.11 -0.88; B -1.17 3.19 -0.88"}, "moving_most_across_the_top": "the guest", "at_the_end": {"neighbours": {"B": {"count": 5, "shortest_Å": 2.05, "mean_Å": 2.33}, "Zr": {"count": 7, "shortest_Å": 2.48, "mean_Å": 3.0}}, "charge_e": -0.81, "volume_Å³": 18.0, "moment_μB": 0.0}, "jump_Å": 1.88, "neighbours_left_behind": 7, "other_atoms_that_moved_over_1_Å": ["B 2.9"], "band": [[0.0, 0.0], [0.2, 0.09], [0.3, 0.67], [0.3, 0.81], [0.3, 1.19], [0.3, 1.23], [0.2, 0.69], [0.4, 0.91], [0.9, 1.68], [1.4, 2.2], [1.9, 2.07]], "other_bands'_tops_eV": ["2.62", "3.45 (unfinished)", "3.47 (unfinished)", "3.50 (unfinished)", "3.62 (unfinished)", "3.64 (unfinished)"], "moved_with_spin": false, "rise_in_the_cell's_pressure_from_start_to_top_GPa": 0.02}}], "run_times": ["a search for paths on the learned potential PET-MAD-S 1.6 (121 atoms): 4,164 s on 16 vCPUs (Intel Xeon).", "r²SCAN relaxations and elastic bands in our DFT code, for a guest in a void, 12 runs (121 atoms): 38 to 108 s each on one H200.", "searches for saddles and their ends with a learned potential, and not DFT, 7 runs (121 atoms): 21 to 121 s each on one shared H100.", "searches for lower electronic states, and single points in r²SCAN, PBEsol and RPBE, in our DFT code, 5 runs (120 to 121 atoms): 20 to 69 s each on one H200.", "r²SCAN relaxations and elastic bands in our DFT code, for a guest in a void, 4 runs (121 atoms): 25 to 54 s each on one H100.", "a search for paths on the learned potential PET-MAD-S 1.6 (121 atoms): 1,516 s on 4 vCPUs (AMD EPYC).", "searches for lower electronic states, and single points in r²SCAN, PBEsol and RPBE, in our DFT code, 4 runs (120 to 121 atoms): 23 to 59 s each on one H100.", "r²SCAN relaxation of an element's crystal in our DFT code (2 atoms): 12 s on 8 vCPUs (AMD EPYC).", "PBEsol relaxation of an element's crystal in our DFT code (2 atoms): 9 s on 8 vCPUs (AMD EPYC).", "RPBE relaxation of an element's crystal in our DFT code (2 atoms): 8 s on 8 vCPUs (AMD EPYC)."]}